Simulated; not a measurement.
{"guest": "P", "face": "TaSi₂(10-12)", "about": "P in place of Si, from the face inwards. That bears on whether it gathers at the face of a growing film of TaSi2, or is buried in it. The face was cut from the crystal with a = 4.80, c = 6.59 Å, with Si outermost.", "method": "Plane-wave PAW DFT in VASP 6.6.1, with its usual datasets at 450 eV. rev-vdW-DF2 made the structures, from the proposals of the learned potential PET-MAD. RPBE, BEEF-vdW and r²SCAN+rVV10 are single points on those, with all lengths scaled to each one's own lattice. The face is an ideal one, in a small cell with no other defect, and energies are electronic unless they say otherwise. The slab is Ta24Si52, 10.2 Å thick with its lowest 24 atoms held, in a cell of 1.02 nm² by 23.9 Å. Its k-mesh is 2×2 shifted for structures and 4×3 shifted for energies, which are extrapolated from a Gaussian smearing of 0.2 eV, and have a dipole correction. The slab's runs have no spin, and each state was tested for a magnet from one start in rev-vdW-DF2. As the clean slab relaxed, an atom moved by 0.37 Å from the ideal cut. Against rev-vdW-DF2's, lengths are +0.6% in RPBE, +0.0% in BEEF-vdW, -0.5% in r²SCAN+rVV10. The guest is counted from PH3 less 3/2 H2, in the gas, and the atom that it replaces from solid Si, which needn't be in equilibrium with this compound.", "search": "One Si atom was replaced in each of 4 of its planes. At each site, PET-MAD relaxed 32 starts up to 1.5 Å off the site, and DFT the lowest one or two that stayed within 2.4 Å of it and left the other atoms on theirs. Any structure in which whole planes of the film had slid was set aside, even if lower, since these values are for the unfaulted film. The guest may be lower between the atoms, on top of the face, or where a neighbour has filled the site, none of which is sought here, and nor is any barrier.", "known_errors": ["Our check against measurements, mostly quoted ones, had only lone atoms in pure metals, with no halogen and only two on a lattice site. It added the interstitials' zero-point energies. For the deepest H's energy against the enthalpy of solution in the bulk, in 14 cases (H), rev-vdW-DF2 was off by a mean 0.11 eV (24% of their mean size), and by 21% in the changes between them, which met our mark. The first figure is 42% in RPBE, 52% in BEEF-vdW and 23% in r²SCAN+rVV10. For the face's state against the deepest, beside the enthalpy of segregation, in 15 cases (C, S, Si and H), rev-vdW-DF2 was off by a mean 0.29 eV (23% of their mean size), and by 56% in the changes between them, which missed our mark. The first figure is 25% in RPBE, 25% in BEEF-vdW and 30% in r²SCAN+rVV10. Those on a lattice site were off by 0.70 eV (50%) and 0.75 eV (79%), against measurements that we had marked beforehand as weak.", "In random samples, the differences between a case's states and tops moved by a mean 0.01 eV (1% of their mean size) and at most 0.10 eV, in 174 cases, with two more k-points each way in rev-vdW-DF2. Lone atoms' formation energies then moved by a mean 0.01 eV (1% of their mean size) and at most 0.14 eV, in 171 cases. The Bader charges' grid wasn't tested.", "Our DFT code, a second code with its own datasets, differed on the energies between states and tops by a mean 0.02 eV (1% of their mean size) and at most 0.14 eV, in 122 cases, and in r²SCAN+rVV10 by a mean 0.02 eV (1% of their mean size) and at most 0.15 eV, in 122 cases. It didn't repeat the formation energies.", "On lattice sites, a larger slab moved those differences in rev-vdW-DF2 by a mean 0.11 eV (13% of their mean size) and at most 0.53 eV, in 18 cases, and the formation energies by a mean 0.09 eV (5% of their mean size) and at most 0.59 eV, in 20 cases.", "Between the atoms, a larger slab moved those differences in rev-vdW-DF2 by a mean 0.08 eV (4% of their mean size) and at most 0.37 eV, in 9 cases, and the formation energies by a mean 0.05 eV (4% of their mean size) and at most 0.20 eV, in 9 cases.", "With three times the starts, on the same potential, 1 of 119 states and 1 of 15 tops were new or over 0.05 eV lower."], "sites": [{"site_under_the_outermost_atoms_Å": 0.0, "the_guest_lies": "in the site", "formation_energy_eV": {"rev-vdW-DF2": -1.1, "RPBE": -0.66, "BEEF-vdW": -0.98, "r²SCAN+rVV10": -1.03, "range": "0.44 eV, 47% of their mean size", "signs": "agree"}, "energy_over_that_at_4.2_Å_eV": {"rev-vdW-DF2": -0.66, "RPBE": -0.76, "BEEF-vdW": -0.77, "r²SCAN+rVV10": -0.78, "range": "0.12 eV, 16% of their mean size", "signs": "agree"}, "in_rev-vdW-DF2": {"move_off_the_site_Å": 0.07, "height_over_the_clean_face's_outermost_atoms_Å": -0.06, "nearest_neighbours_Å": {"Si": [2.48, 2.49], "Ta": [2.6, 2.61, 2.65]}, "bader_charge_e": -0.91, "largest_move_of_a_film_atom_Å": 0.06, "it_and_its_neighbours_Å": "P 0.00 0.00 -0.06; Si -1.24 -1.10 -1.91; Si -0.03 2.07 -1.45; Ta 1.16 -2.03 -1.20; Ta 2.35 0.88 -0.79; Ta -2.38 0.88 -0.79"}}, {"site_under_the_outermost_atoms_Å": 0.4, "the_guest_lies": "in the site", "formation_energy_eV": {"rev-vdW-DF2": -1.09, "RPBE": -0.65, "BEEF-vdW": -0.98, "r²SCAN+rVV10": -1.02, "range": "0.44 eV, 47% of their mean size", "signs": "agree"}, "energy_over_that_at_4.2_Å_eV": {"rev-vdW-DF2": -0.66, "RPBE": -0.76, "BEEF-vdW": -0.77, "r²SCAN+rVV10": -0.77, "range": "0.11 eV, 15% of their mean size", "signs": "agree"}, "in_rev-vdW-DF2": {"move_off_the_site_Å": 0.07, "height_over_the_clean_face's_outermost_atoms_Å": -0.4, "nearest_neighbours_Å": {"Si": [2.44, 2.5], "Ta": [2.59, 2.72, 2.72]}, "bader_charge_e": -0.92, "largest_move_of_a_film_atom_Å": 0.08, "it_and_its_neighbours_Å": "P 0.00 0.00 -0.40; Si 1.16 -0.90 -2.35; Si 0.00 2.01 -1.89; Ta -1.21 -1.98 -1.57; Ta 2.38 1.03 -1.21; Ta -2.38 1.04 -1.22"}}, {"site_under_the_outermost_atoms_Å": 1.9, "the_guest_lies": "in the site", "formation_energy_eV": {"rev-vdW-DF2": -0.65, "RPBE": -0.11, "BEEF-vdW": -0.43, "r²SCAN+rVV10": -0.47, "range": "0.54 eV, 130% of their mean size", "signs": "agree"}, "energy_over_that_at_4.2_Å_eV": {"rev-vdW-DF2": -0.22, "RPBE": -0.22, "BEEF-vdW": -0.22, "r²SCAN+rVV10": -0.23, "range": "0.01 eV, 4% of their mean size", "signs": "agree"}, "in_rev-vdW-DF2": {"move_off_the_site_Å": 0.1, "height_over_the_clean_face's_outermost_atoms_Å": -1.82, "nearest_neighbours_Å": {"Si": [2.48, 2.51, 2.61, 2.95, 2.99], "Ta": [2.51, 2.6, 2.63, 2.66]}, "bader_charge_e": -1.03, "largest_move_of_a_film_atom_Å": 0.08, "it_and_its_neighbours_Å": "P 0.00 0.00 -1.82; Si 1.19 1.15 0.02; Si 0.09 -2.01 -0.33; Ta -1.18 1.99 -0.84; Ta 2.36 -0.92 -1.23; Si -1.15 -1.82 -3.29; Ta -2.39 -0.91 -1.23; Ta 1.18 -0.67 -4.11; Si 2.40 1.32 -2.93; Si -2.44 1.30 -2.95"}}, {"site_under_the_outermost_atoms_Å": 4.2, "the_guest_lies": "in the site", "formation_energy_eV": {"rev-vdW-DF2": -0.43, "RPBE": 0.11, "BEEF-vdW": -0.21, "r²SCAN+rVV10": -0.25, "range": "0.54 eV, 216% of their mean size", "signs": "differ"}, "in_rev-vdW-DF2": {"move_off_the_site_Å": 0.03, "height_over_the_clean_face's_outermost_atoms_Å": -4.18, "nearest_neighbours_Å": {"Ta": [2.53, 2.58, 2.68, 2.69, 2.85], "Si": [2.6, 2.61, 2.65, 2.88, 2.89]}, "bader_charge_e": -0.94, "largest_move_of_a_film_atom_Å": 0.08, "it_and_its_neighbours_Å": "P 0.00 0.00 -4.18; Ta -0.10 0.21 -1.66; Ta -1.26 -0.87 -6.26; Si 0.00 2.43 -3.27; Si 1.14 -1.93 -5.51; Si 2.30 1.03 -5.00; Ta 2.27 -1.12 -3.31; Ta -0.08 2.10 -5.86; Ta -2.47 -1.12 -3.32; Si -2.57 1.03 -4.99; Si -0.16 -2.28 -2.41"}}], "run_times": ["rev-vdW-DF2 single points on a crystal at several volumes in VASP, 2 runs (2 to 9 atoms): 395 to 716 s each on 16 vCPUs (AMD EPYC).", "RPBE single points on a crystal at several volumes in VASP, 2 runs (2 to 9 atoms): 23 to 119 s each on 16 vCPUs (AMD EPYC).", "BEEF-vdW single points on a crystal at several volumes in VASP, 2 runs (2 to 9 atoms): 395 to 758 s each on 16 vCPUs (AMD EPYC).", "r²SCAN+rVV10 single points on a crystal at several volumes in VASP, 2 runs (2 to 9 atoms): 367 to 454 s each on 16 vCPUs (AMD EPYC).", "a search with the learned potential PET-MAD, 5 runs (76 atoms): 42 to 63 s each on 16 vCPUs (AMD EPYC, Intel Xeon).", "rev-vdW-DF2 relaxation of a slab in VASP, with the learned potential PET-MAD choosing the steps, 6 runs (76 atoms): 486 to 739 s each on 16 vCPUs (AMD EPYC, Intel Xeon).", "rev-vdW-DF2 single point on a slab in VASP, with Bader's charges by critic2, 5 runs (76 atoms): 540 to 725 s each on 16 vCPUs (AMD EPYC, Intel Xeon).", "RPBE, BEEF-vdW and r²SCAN+rVV10 single points on a slab in VASP, 5 runs (76 atoms): 1,813 to 3,233 s each on 16 vCPUs (AMD EPYC, Intel Xeon).", "rev-vdW-DF2 test for spin in VASP, 5 runs (76 atoms): 762 to 1,663 s each on 16 vCPUs (AMD EPYC, Intel Xeon).", "rev-vdW-DF2 relaxation of a molecule, and its single points in four functionals, in VASP, 2 runs (2 to 4 atoms): 132 to 197 s each on 16 vCPUs (AMD EPYC)."]}